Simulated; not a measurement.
{"formula": "Sr2NiNpS5", "space_group": "Cmc2_1", "property": "refractive index and optical absorption", "method": {"name": "r²SCAN by independent particles, moved to HSE06's gap, without excitons, local fields, phonons or spin–orbit coupling", "program": "dft", "known_error": "We have no test on magnets, and in our tests on 54 other crystals with direct gaps over 1.2 eV, it missed the refractive index measured below the gap by 3% on average."}, "notes": ["Spin–orbit coupling, which is left out, splits a partly filled f shell, and may change the gap and this spectrum markedly.", "HSE06 can open a false gap in a magnetic chalcogenide, pnictide or intermetallic compound of V, Cr, Fe, Co or Ni that is really a metal, or make a real gap far too wide: in one of our tests three times the measured one.", "The onsets share the error of HSE06's gap. We have no test on such magnets, and in our tests on four magnetic dioxides of actinides HSE06 missed the measured gap by 0.3 eV on average.", "The remaining notes are on the crystal's structure and ground state.", "A partly filled 5f shell has several states in r²SCAN, and a calculation can end in one that is up to 0.1 eV per atom above the lowest, with another gap and another ranking of the magnetic orders.", "The ground state's moments on neptunium are the spins alone, without the orbital moments that spin–orbit coupling brings. The real moments on neptunium, and their order, may be quite different, or they may vanish.", "r²SCAN puts the filled 5f levels of neptunium too high and the empty ones too low, so the real gap may be much wider than r²SCAN's.", "r²SCAN can choose the wrong magnetic order, or give one to a crystal that really has none."], "caution": "Some of these results are doubtful; see the notes after them.", "values": {"refractive_index_at_long_wavelengths": 2.43, "electronic_permittivity": 5.91, "refractive_index_at_589_nm": 2.69, "refractive_index_at_589_nm_by_polarisation": {"along a": 2.86, "along b": 2.67, "along c": 2.53}, "birefringence_at_long_wavelengths": 0.213, "birefringence_at_589_nm": 0.329, "abbe_number": null, "onset_of_direct_absorption_at_1_per_μm_eV": 1.98, "onset_above_band_gap_eV": 0.05, "onset_of_direct_absorption_at_10_per_μm_eV": 2.51, "direct_absorption_at_589_nm_per_μm": 2.6, "efficiency_of_an_ideal_solar_cell_0.5_μm_thick_by_direct_absorption_percent": 21.2}, "structure": {"cell": {"a": 4.072, "b": 17.055, "c": 12.298}, "sites": [["Sr", "4a", 0, 0.1171, 0], ["Sr", "4a", 0, 0.1118, 0.3537], ["Ni", "4a", 0, 0.4438, 0.0999], ["Np", "4a", 0, 0.197, 0.6889], ["S", "4a", 0, 0.0397, 0.6771], ["S", "4a", 0, 0.2984, 0.3366], ["S", "4a", 0, 0.314, 0.0398], ["S", "4a", 0, 0.3509, 0.6772], ["S", "4a", 0, 0.5002, 0.9351]], "relaxed_in": "r²SCAN", "starting_structure": "a calculated one from the Alexandria database"}, "ground_state": {"method": "r²SCAN", "program": "dft", "energy_above_hull_meV_per_atom": 34, "magnetic_order": "antiferromagnetic"}, "notes_on_the_results": {"notes": ["Every transition is moved up by 1.39 eV, which makes the least direct gap 1.92 eV, as in HSE06. That is also its band gap.", "The transition across r²SCAN's least direct gap is forbidden or nearly so: its Kane energy 2|p|²/m is under 0.01 eV. No transition at that point up to 3.0 eV higher has a mean Kane energy of 1 eV.", "Some polarisation reaches 1 per μm at 1.95 eV, and at 2.35 eV all of them do, a spread of 0.40 eV. By axis, it is first reached at 1.95 eV along a, 2.32 eV along b and 2.35 eV along c. In between, the strongest absorption falls back to 1.9 per μm, at 2.28 eV.", "Up to 9 eV, the mean ε₂, smoothed by 0.1 eV, has a peak of 4.9 at 5.6 eV.", "Light of 589 nm lies above the direct gap, so the index there is the real part of a complex one, which we haven't tested and which can change fast with the wavelength. The mean index rises by 0.0952 from 656 to 486 nm, for an Abbe number of 17.7, which doesn't count, since the crystal absorbs at or near those wavelengths.", "Sunlight (AM1.5G) offers 16.4 mA/cm² above the band gap of 1.92 eV, of which a film 500 nm thick on a mirror, with no reflection at its front, absorbs 14.2. With only the radiative loss of a perfect absorber with that gap, a film's efficiency would be 21.2%. That is as uncertain as the absorption near the edge.", "The shift exceeds the gap that it corrects, so the strength of the absorption near the edge is uncertain. Where that absorption is strong, the index is uncertain too, even at long wavelengths. In a magnet one shift for all transitions is crude, and those within an ion's own shell, which colour many such crystals, are missing. Its magnetic order, with its orbitals, has less symmetry than the given structure, and so adds to any difference between polarisations. Domains, or warmth, would average that part out. With Np, spin–orbit coupling could lower the edge by anything from almost nothing to about 1.2 eV, and no value from this spectrum is corrected for that. If p, d or f levels of Np form a band edge, spin–orbit coupling mixes them, which can brighten a weak or forbidden transition, though not one that parity forbids, and can shrink the spread between polarisations. r²SCAN misplaces the f levels of Np, so the transitions from or to them are unreliable.", "The order of its spins splits polarisations that the given structure makes alike, so the spread of the onsets is unsure, and the birefringence may owe something to that order.", "The remaining notes are on the crystal's structure and ground state.", "The ground state's band edges weren't searched for again with spin–orbit coupling, so its gap with that may be too wide."]}, "run_times": {"this_property": ["HSE06 single point with band energies, with its SCF unconverged, 2 runs (36 atoms, 8 k-points, bands at 4 k-points, spin-polarised): 9.5 to 24 min each on 32 vCPUs (Intel Xeon).", "PBEsol+U single point, 2 runs (36 atoms, 4 k-points, spin-polarised): 80 s to 9.9 min each on 4 vCPUs (Intel Xeon).", "PBEsol+U search for the lowest filling of the orbitals (36 atoms, 4 k-points, spin-polarised, light settings): 13 min on 4 vCPUs (Intel Xeon).", "HSE06 single point with band energies (36 atoms, 8 k-points, bands at 4 k-points, spin-polarised): 26 min on 32 vCPUs (Intel Xeon).", "r²SCAN single point with independent-particle optics, 2 runs (36 atoms, 48 k-points, spin-polarised): 8.2 min (1 k-point for the optics, 161 empty bands) and 2.7 h (265 empty bands, k·p interpolation between the k-points) on 16 vCPUs (Intel Xeon).", "Together these used 79 vCPU-hours."]}}